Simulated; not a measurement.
{"film": "amorphous InGaZnO₄ (cooled at 270 K/ps)", "defect": "one H in an oxygen vacancy", "method": "Plane-wave PAW DFT in VASP 6.6.1, with the potentials In_d, Ga_d_GW, Zn, O and H, at 450 eV, in a periodic amorphous cell of about 72 metal atoms, made self-consistent at the one k-point (¼, ¼, ¼). Each run begins with a rough one in PBEsol, which in a charged cell gives a BRMIX warning, as it starts from neutral atoms. Every run is a single point at a structure that r²SCAN relaxed in our DFT code, in a cell that a learned potential had quenched. A defect's structure is a minimum from a search about one site. It needn't be the lowest there, nor its charge the stable one. The cell has one defect for about 100 O, and a uniform background cancels any charge. Its O are matched to the perfect film's by the least movement, which also names any vacant site, and a distance from the defect is from the nearest of that site and its H. r²SCAN and LAK are meta-GGAs, and HSE06 is a screened hybrid. A hyperfine coupling, as ESR or ENDOR sees it, is between the cell's one unpaired electron and a nucleus, with the atoms at rest, scalar relativity and no spin–orbit coupling. It has an isotropic (Fermi contact) part and a dipolar one, and its principal values include both. The core's polarisation is included for O, and left out for the metals. The nuclear g-factors are 5.586 for ¹H, −0.758 for ¹⁷O, 1.231 for ¹¹⁵In, 1.344 for ⁶⁹Ga and 0.350 for ⁶⁷Zn, from PySCF's table. An atom's spin is that within its own sphere, so the atoms' spins add up to less than one, and H's small sphere holds only about 37% of a neutral H atom's. The spread is the share of the atoms over which the spin lies, by the participation ratio of their spins' sizes. The pattern's standard deviation is that in field of all the ESR lines together, resolved splittings included, from the couplings of all the cell's In, Ga and H, taken as those isotopes, over all directions, at a g of 2 and in a much greater field. It isn't one line's width, and where one nucleus gives most of it, ESR may see separate lines. In, Ga and Zn count as bonded to O within 2.65, 2.35 and 2.5 Å, and to H within 2.45, 2.2 and 2.25, and H to O within 1.3.", "film's_making": "The film is modelled by 8 cubic, periodic and stoichiometric cells of 168 atoms, with no surface and no hydrogen of their own. A learned potential cooled each from a melt, at 270 K/ps from 1,900 to 700 K, at no pressure. r²SCAN relaxed the cells to zero pressure, though a cube keeps a shear stress of about 1 GPa, and aged them: it put a vacancy (neutral, and +2) or a proton at each O, or a hydride beside each metal atom, relaxed, undid that and relaxed again, and kept any form that was over 0.04 eV lower with no O–O or metal–metal bond. A wider search can still find lower ones. A sputtered or ALD film isn't made so, and its structure may differ.", "known_errors": "Such a form is almost never the stable one, and many sites have none. Of about 2,100, 99% lay over the mean of the two neighbouring charges in HSE06, and a neutral H atom by 1.7 to 3.2 eV. In eight small radicals in r²SCAN, each element's largest principal values were on average within 3% of those of PySCF with all electrons. In another, whose spin lies in a p orbital of O, r²SCAN's isotropic part there was 50% too large, and HSE06's 4%. At a Zn with spin in its d shell, the core's term that is left out can exceed the isotropic coupling. In six defects' cells in r²SCAN, four k-points moved the largest isotropic coupling by at most 3%, though in three the gap closed, so a larger cell, which wasn't tried, might not hold the electron so. LAK's and HSE06's values are at r²SCAN's structure, and would differ at their own. No second code has repeated a film.", "lab_check": "Against the largest principal values at ten nuclei, of interstitial Zn in ZnSe, H in CaF₂, muonium in MgO and the radicals ZnH, GaO and InO, HSE06's median miss was 5%, with eight within 30%, which passes our bars of 15% and three quarters. r²SCAN's was 5%, and LAK's 6%. But the only Ga and In among them, in GaO and InO, were 46 and 68% too small in HSE06, 30 and 44% in r²SCAN, and 10 and 12% in LAK. We found no measured coupling of a vacancy, or in a film.", "series": "Hyperfine couplings: single H atoms in oxygen vacancies in amorphous InGaZnO₄ (cooled at 270 K/ps)", "cell": {"name": "cell 2, site 133", "atoms_with_no_defect": "In24 Ga24 Zn24 O96", "side_Å": 13.05, "film's_density_g/cm³": 5.75}, "charge": "0", "hydrogen_is": "H on metal", "metals_about_the_vacant_site_in_the_perfect_film": "InGaZn2", "atoms_within_4_Å_of_the_defect_or_described_below,_by_their_numbers_in_this_cell,_xyz_in_Å": "the vacant site: 0.44 0.54 -0.92; H 167: 0.00 0.00 0.00; Zn 51: -0.33 1.43 0.89; Zn 56: 1.26 -1.11 -0.40; Ga 46: -0.64 -0.30 -2.12; In 1: 1.17 2.42 -2.18; O 114: 0.46 2.92 -0.19; O 127: -0.31 -2.05 -1.46; O 142: 2.59 -0.86 -1.68; Zn 61: 0.84 -0.78 2.47; O 81: 1.12 1.20 2.23; O 77: -2.19 1.38 1.27; O 85: -2.23 0.54 -2.13; O 165: 2.09 -1.67 1.25; Zn 60: -2.57 -0.64 1.85; O 118: 0.02 -0.97 -3.75; O 90: -2.18 -2.26 0.88; O 115: -1.03 -0.82 3.03; O 98: 2.88 1.54 -3.02; Zn 57: 3.80 0.59 -1.26; In 15: 2.21 -0.47 -3.67; O 140: -0.31 2.37 -3.75; In 23: 2.25 2.91 1.28; In 22: -3.38 1.45 -0.54; O 73: 3.75 2.16 -0.08; O 156: -2.39 3.21 -1.74; In 9: -1.50 -1.38 -5.25; In 10: 0.31 1.77 -5.78", "about_this_form": ["In r²SCAN this form's highest filled level lies over the conduction edge or within 0.3 eV of it, so in a larger cell the band may take its electrons."], "electrons": "one more than O²⁻, OH⁻, H⁻ and H₂ need", "spin's_spread": {"r²SCAN": 0.065, "LAK": 0.058, "HSE06": 0.055}, "atom_with_the_most_spin_in_its_sphere": {"r²SCAN": "Ga 46", "LAK": "Ga 46", "HSE06": "Ga 46"}, "nuclei,_which_are_any_H_and_the_atoms_with_the_most_spin_or_contact_density": [{"nucleus": "¹H of atom 167", "neighbours_(and_how_many_O_each_metal_has)": "Zn at 1.72 Å (3 O), Zn at 1.73 Å (3 O); nearest O at 2.54 and 2.77 Å", "spin_in_s,_p_and_d": {"r²SCAN": "0.027 0.001 0.000", "LAK": "0.026 0.001 0.000", "HSE06": "0.025 0.001 0.000"}, "isotropic_coupling_MHz": {"r²SCAN": 107, "LAK": 103, "HSE06": 97}, "principal_values_MHz": {"r²SCAN": [104, 105, 113], "LAK": [99, 101, 110], "HSE06": [93, 95, 104]}}, {"nucleus": "⁶⁹Ga of atom 46", "neighbours": "O at 1.79, 1.89 and 1.91 Å; nearest metal Zn at 2.69 Å", "from_the_defect_Å": 1.82, "in_the_perfect_film": "O at 1.79, 1.87, 1.89 and 1.89 Å; nearest metal Zn at 2.79 Å", "moved_from_there_Å": 0.14, "spin_in_s,_p_and_d": {"r²SCAN": "0.066 0.068 0.010", "LAK": "0.069 0.072 0.010", "HSE06": "0.069 0.072 0.012"}, "isotropic_coupling_MHz": {"r²SCAN": 1296, "LAK": 1345, "HSE06": 1322}, "principal_values_MHz": {"r²SCAN": [1249, 1253, 1388], "LAK": [1291, 1295, 1449], "HSE06": [1272, 1276, 1418]}}, {"nucleus": "¹¹⁵In of atom 1", "neighbours": "O at 2.09, 2.15, 2.17 and 2.19 Å; nearest metal Zn at 2.97 Å", "from_the_defect_Å": 2.38, "in_the_perfect_film": "O at 2.09, 2.15, 2.18, 2.24, 2.26 and 2.59 Å; nearest metal Zn at 2.99 Å", "moved_from_there_Å": 0.3, "spin_in_s,_p_and_d": {"r²SCAN": "0.046 0.028 0.009", "LAK": "0.045 0.030 0.008", "HSE06": "0.052 0.029 0.010"}, "isotropic_coupling_MHz": {"r²SCAN": 1450, "LAK": 1328, "HSE06": 1475}, "principal_values_MHz": {"r²SCAN": [1410, 1414, 1527], "LAK": [1283, 1286, 1414], "HSE06": [1431, 1434, 1560]}}, {"nucleus": "¹⁷O of atom 98", "neighbours_(and_how_many_O_each_metal_has)": "Zn at 2.03 Å (5 O), In at 2.09 Å (4 O), Zn at 2.20 Å (5 O), In at 2.21 Å (6 O)", "from_the_defect_Å": 3.37, "in_the_perfect_film": "Zn at 2.07 Å (5 O), In at 2.09 Å (6 O), In at 2.18 Å (6 O), Zn at 2.19 Å (5 O)", "moved_from_there_Å": 0.1, "spin_in_s,_p_and_d": {"r²SCAN": "0.004 0.046 0.000", "LAK": "0.004 0.048 0.000", "HSE06": "0.004 0.047 0.000"}, "isotropic_coupling_MHz": {"r²SCAN": -35.8, "LAK": -36.0, "HSE06": -36.1}, "principal_values_MHz": {"r²SCAN": [-26.8, -26.8, -53.9], "LAK": [-27.3, -27.5, -53.4], "HSE06": [-26.4, -26.6, -55.3]}}, {"nucleus": "¹⁷O of atom 140", "neighbours_(and_how_many_O_each_metal_has)": "Ga at 1.87 Å (4 O), In at 2.15 Å (4 O), In at 2.21 Å (6 O), In at 2.54 Å (6 O)", "from_the_defect_Å": 3.45, "in_the_perfect_film": "Ga at 1.87 Å (4 O), In at 2.22 Å (6 O), In at 2.24 Å (6 O)", "moved_from_there_Å": 0.22, "spin_in_s,_p_and_d": {"r²SCAN": "0.007 0.040 0.000", "LAK": "0.007 0.043 0.000", "HSE06": "0.008 0.039 0.000"}, "isotropic_coupling_MHz": {"r²SCAN": -63.4, "LAK": -62.3, "HSE06": -66.1}, "principal_values_MHz": {"r²SCAN": [-55.3, -55.6, -79.5], "LAK": [-54.0, -54.3, -78.5], "HSE06": [-57.6, -58.1, -82.6]}}, {"nucleus": "¹¹⁵In of atom 9", "neighbours": "O at 2.07, 2.10, 2.13, 2.13 and 2.17 Å; nearest metal Ga at 3.10 Å", "from_the_defect_Å": 5.12, "in_the_perfect_film": "O at 2.07, 2.11, 2.12, 2.14 and 2.20 Å; nearest metal Ga at 3.09 Å", "moved_from_there_Å": 0.04, "spin_in_s,_p_and_d": {"r²SCAN": "0.005 0.001 0.001", "LAK": "0.004 0.001 0.001", "HSE06": "0.004 0.001 0.001"}, "isotropic_coupling_MHz": {"r²SCAN": 148, "LAK": 115, "HSE06": 124}, "principal_values_MHz": {"r²SCAN": [146, 147, 151], "LAK": [113, 113, 118], "HSE06": [122, 122, 127]}}, {"nucleus": "¹¹⁵In of atom 10", "neighbours": "O at 2.07, 2.13, 2.16, 2.21, 2.33 and 2.34 Å; nearest metal In at 3.03 Å", "from_the_defect_Å": 5.02, "in_the_perfect_film": "O at 2.05, 2.14, 2.14, 2.22, 2.28 and 2.50 Å; nearest metal In at 3.02 Å", "moved_from_there_Å": 0.13, "spin_in_s,_p_and_d": {"r²SCAN": "0.003 0.000 0.000", "LAK": "0.002 0.000 0.000", "HSE06": "0.003 0.000 0.000"}, "isotropic_coupling_MHz": {"r²SCAN": 87.0, "LAK": 60.0, "HSE06": 70.0}, "principal_values_MHz": {"r²SCAN": [86.2, 86.4, 88.4], "LAK": [59.3, 59.4, 61.4], "HSE06": [69.1, 69.3, 71.6]}}], "ESR_pattern's_standard_deviation_mT": {"whole": {"r²SCAN": 159.2, "LAK": 147.5, "HSE06": 161.3}, "without_the_nucleus_that_adds_most": {"r²SCAN": 56.2, "LAK": 56.0, "HSE06": 55.6}}, "run_times": ["r²SCAN single point with spin, and hyperfine couplings, in VASP (168 atoms): 2,476 s on 16 vCPUs (AMD EPYC).", "LAK single point with spin, and hyperfine couplings, in VASP (168 atoms): 2,336 s on 16 vCPUs (AMD EPYC).", "HSE06 single point with spin, and hyperfine couplings, in VASP (168 atoms): 3,477 s on 32 vCPUs (AMD EPYC)."]}